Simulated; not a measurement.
{"title": "A matched pair for the selective deposition of HfO₂: HfCp(NMe₂)₃, with no inhibitor, on oxidised Ru and on SiO₂", "precursor": "HfCp(NMe₂)₃ [(cyclopentadienyl)tris(dimethylamido)hafnium]", "series": ["Selective deposition: HfCp(NMe₂)₃ [(cyclopentadienyl)tris(dimethylamido)hafnium], with no inhibitor, on two surfaces. The first is each member in turn, and the second is amorphous SiO₂ with 4.1 OH per nm²", "Selective deposition: each precursor, with no inhibitor, on two surfaces. The first is a disordered RuO₂ layer on Ru(0001), with 3.8 OH per nm² (a model of ruthenium's native oxide), and the second is amorphous SiO₂ with 4.1 OH per nm²"], "method": "Plane-wave PAW DFT, on periodic slabs. Learned potentials quenched any glass and proposed the poses and paths, and r²SCAN+rVV10 refined the lowest, so it gives the structures, bond lengths and charges. The other functionals' energies are single points on those structures, with hybrids only where the slab has a gap. A lower pose or path may exist, and only a few sorts of first reaction were searched.", "known_errors": "Such calculations failed our test of whether they predict a measured selectivity. A kinetic rule, which we fixed beforehand, turned their energies into a call of growth on one surface, on the other, or with no selectivity. It was right for 22 of 50 published cases (44%), where always saying “no selectivity” is right for 25. Of the 25 selective cases it got 6 and had 3 backwards, and it called 9 of the other 25 selective. Where all the functionals agreed it was right for 19 of 38. On 24 further cases it got 11, as does that same guess. This tests the slabs, the energies and that rule together, and says nothing of any one energy's accuracy. The simpler comparisons of rates that are given here weren't tested themselves, and neither they nor the methods' agreement should be read as a forecast of whether or where a film grows. Each surface is one small, ideal patch, which is taken to stay as it is. A rate is that of the most reactive site that was found, however scarce, so a face with few such sites can seem as reactive as one with many. Steps, grain boundaries, dirt, later reactions, the precursor's decomposition in the gas and the growth of nuclei are left out, so a ratio of first steps' rates isn't a film's selectivity. This method's transition states missed our check against measurements: r²SCAN+rVV10 put 18 of 19, mostly of small molecules on silicon and metals, lower against the gas than experiments do, and was off by 0.38 eV on average (76% of their mean size, or 3.7 decades in a rate at 250 °C), and rev-vdW-DF2 by 0.30 eV (59%). A second check judged r²SCAN+rVV10's mean errors by pass marks that we fixed beforehand. Its measurements are mostly of small molecules, and its desorptions mostly of weakly bound ones, near 200 K. The 55 free-energy barriers to desorption from metals were 22% off, mostly too high, which passes, but is no better than guessing one value for all (rev-vdW-DF2 was 30% off, mostly too low, and misses). Without Au and Ag r²SCAN+rVV10's error is 32%, which would miss. The 31 on bare oxides and graphite were 18% off, which passes (rev-vdW-DF2 was 29% off, and misses). The 20 prefactors of desorption were 1.5 decades off, mostly too high, which only just passes, but is no better than guessing one value for all. The 16 free-energy barriers to a first reaction on metals were 26% off, mostly too low, which misses (rev-vdW-DF2 was 26% off, mostly too low, and misses). The 14 free-energy barriers to a layer's decomposition on metals were 51% off, mostly too high, which misses, and is no better than guessing one value for all (rev-vdW-DF2 was 50% off, and misses). The worst was four times too high, in a perfect layer that left its fragments no free site, and 3 more layers gave no value. The 10 chances that a precursor reacts at a collision were 4.2 decades off, too high in 8, which misses, and is no better than guessing one value for all (rev-vdW-DF2 was 4.0 decades off, too high in 8, and misses). About half of those references are our estimates from the dose that saturates a face, whereas the calculation is for its best site. The 12 chances that H₂ or CH₄ reacts at a collision with a metal were 1.6 decades off, too high in 12, which passes (rev-vdW-DF2 was 1.0 decades off, too high in 10, and passes). The 43 full layers' densities were 27% off, which misses. On metals the outcome was right for 42 of 43 molecules that react on heating, and 18 of 27 that leave whole, which misses. Another 5 of its slowest cases hadn't ended. No rate was checked for a precursor of Mo, Ru or Hf, on a native oxide, or for any precursor on a layer. The SiO₂ slab isn't in its lowest form. The values here count from the slab as it was prepared, unless they say otherwise.", "definitions": "Energies are electronic ones, in eV, with no zero-point term. A binding energy, a top and a reaction energy count from the surface and the molecule apart, and are negative where they lie lower. A reaction's top is its highest saddle, or what stands in for one, and its products may lie higher still. Its barrier is that top above the whole molecule's bound state, as it's given. No barrier was searched between that state and the gas or a path's start, so the desorption barrier is taken as the binding's size. A reaction's values are those of the site where its path was followed, and its product may lie lower at another. A table of the fastest reaction's rates takes each method's own fastest at each temperature. A star marks what is bound to the surface, and ·H a molecule or ligand that has taken up a hydrogen.", "rates": {"about": "Rates are by transition-state theory, from each named method's energies on r²SCAN+rVV10's structures, with a value for each temperature. The spread is the range of the methods' logarithms. rev-vdW-DF2 and optB88-vdW are close kin, so their agreement shows little. Gases are ideal, with their translation, rigid rotation, symmetry number and spin. Calculated vibrations are r²SCAN+rVV10's harmonic ones, of the whole molecule and of the surface's light atoms that it engages. A small imaginary one counts as real, and any under 50 cm⁻¹ is raised to that. Estimated vibrations come from a rule of ours, which turns a gas's rigid motions into soft vibrations and is fitted to calculated ones, so their prefactors are only typical ones. On 919 calculated states, most of them outside that fit, it misses the free energy's thermal part by 12% on average (about 13-fold in a rate at 280 °C), and by far more with bulky ligands, so it's shifted to match a like calculated state where there is one. Every site is taken to cover 0.2 nm², to match the calculated one, to ignore its neighbours and to trap each molecule that strikes it while it's empty. Desorption follows from that by detailed balance. “At once” marks a constant over kT/h, about 10¹³ s⁻¹, where this theory fails and no spread is given. A reaction's rate is how fast an unreacted site is converted for good, if that were its only reaction. A product can fall back until its by-product leaves, or until a further step uses it up, which is assumed to take a second. Only the time that a site spends unreacted is counted, so a rate can exceed that step's. The rate includes the wait for a molecule, so it can't exceed the collisions, and methods that all reach that limit may still differ on the barrier. Tunnelling, other conformers and a weakly bound molecule's free gliding are left out, so the spread isn't the whole error. These are single steps on an ideal face, and not rates of growth.", "celsius": [150, 250, 350], "pressures_Pa": {"precursor": 10}}, "surfaces": {"oxidised Ru": {"is": "a disordered RuO₂ layer on Ru(0001), with 3.8 OH per nm² (a model of ruthenium's native oxide)", "note": "This is one patch of 1.6 nm², whose sites differ from each other and from other patches', and it has many forms of much the same energy. Its thickness and oxygen content were set, and not calculated. In r²SCAN+rVV10 some of its Ru have weak moments, which weren't checked against a measurement.", "work_function_eV": {"r²SCAN+rVV10": 5.54}}, "SiO₂": {"is": "amorphous SiO₂ with 4.1 OH per nm²", "note": "This is one patch of 1.5 nm² of one glass, whose sites differ from each other and from other patches'. It has strained small rings, and hollows about 5 Å deep.", "slab's_band_edges_from_the_vacuum_eV": {"r²SCAN+rVV10": {"highest_filled": -8.15, "lowest_empty": -1.93}, "HSE06-D3(BJ)": {"highest_filled": -9.09, "lowest_empty": -1.75}}}}, "precursor_on_the_clean_surfaces": {"oxidised Ru": {"cell": "1.57 nm², 132 atoms before the gas, 1×1 k-points and 540 eV", "whole_molecule": {"held_by": "2 bonds between its Hf and the face's O, 1 bond between its N and the face's Ru and 1 bond between its H and the face's Ru", "shortest_distances_Å": {"its Hf to the face's O": 2.15, "its N to the face's Ru": 2.08, "its H to the face's Ru": 1.82}, "its_most_stretched_bond": "Hf–N, by 16%", "bader_charge_of_the_bound_molecule_e": 0.88, "binding_energy_eV": {"r²SCAN+rVV10": -2.91, "rev-vdW-DF2": -2.02, "optB88-vdW": -2.44, "spread": "0.89 eV (31%)"}, "vibrations": "calculated", "desorption": {"log10_prefactor_per_second_at_250_C": 22.5, "log10_rate_constant_per_second": {"r²SCAN+rVV10": [-11.1, -4.7, -0.3], "rev-vdW-DF2": [-0.5, 3.9, 6.9], "optB88-vdW": [-5.5, -0.1, 3.5], "spread": [10.6, 8.6, 7.2]}}}, "fastest_reaction_by_r²SCAN+rVV10_at_250_C": {"equation": "O–H* + HfCp(NMe₂)₃ → O–Hf(C₅H₅)(NMe₂)₂* + HNMe₂ (one of its paths)", "sort": "exchange of its NMe₂ with the face's O–H", "lengths_at_its_top_Å": {"O–H, parting": 1.11, "H–N, forming": 1.45, "Hf–O, forming": 2.4}, "barrier_eV": {"r²SCAN+rVV10": 0.38, "rev-vdW-DF2": 0.43, "optB88-vdW": 0.44, "spread": "0.06 eV (16%)"}, "reaction_energy_with_the_by_product_in_the_gas_eV": {"r²SCAN+rVV10": -2.45, "rev-vdW-DF2": -1.68, "optB88-vdW": -1.96, "spread": "0.77 eV (31%)"}, "the_same_with_the_product_settled_to_a_lower_form_which_the_rates_do_not_use_eV": {"r²SCAN+rVV10": -2.62, "rev-vdW-DF2": -2.27, "optB88-vdW": -2.53, "spread": "0.35 eV (13%)"}, "desorption_barrier_of_the_by_product_eV": {"r²SCAN+rVV10": 0.93, "rev-vdW-DF2": 0.76, "optB88-vdW": 0.93, "spread": "0.17 eV (18%)"}, "vibrations": "calculated", "log10_prefactor_per_second_at_250_C": 13.1}, "log10_rate_of_the_fastest_reaction_per_site_per_second": {"r²SCAN+rVV10": [4.1, 4.1, 4.0], "rev-vdW-DF2": [4.1, 4.1, 4.0], "optB88-vdW": [4.1, 4.1, 4.0], "spread": [0.0, 0.0, 0.0]}, "other_reactions": [{"equation": "O–H* + HfCp(NMe₂)₃ → O–Hf(C₅H₅)(NMe₂)₂* + HNMe₂, with further changes of bonds (one of its paths)", "r²SCAN+rVV10": {"reaction_energy_with_the_by_product_in_the_gas_eV": -3.14}, "notes_on_the_results": {"doubts": ["No barrier was found.", "Bonds other than its own changed too, and the energies include that."]}}, {"equation": "O–H* + HfCp(NMe₂)₃ → O–Hf(NMe₂)₃* + CpH", "doubts": ["Some of these results are doubtful; see the notes after them."], "r²SCAN+rVV10": {"reaction_energy_with_the_by_product_in_the_gas_eV": -1.75}, "notes_on_the_results": {"doubts": ["A stretch of its way has no located saddle, and a higher one may lie there."]}}, {"equation": "HfCp(NMe₂)₃ → Hf(NMe₂)₃* + C₅H₅*", "doubts": ["Some of these results are doubtful; see the notes after them."], "r²SCAN+rVV10": {"reaction_energy_eV": -2.28}, "notes_on_the_results": {"doubts": ["Its top is a constrained structure, and no saddle.", "At 250 °C its product mostly falls back.", "On its path the molecule comes near its periodic image, so the values include that contact.", "Its reaction energy is that of a lower form of the product, to which no way was calculated."]}}, {"equation": "HfCp(NMe₂)₃ → C₁₁H₂₂HfN₃* + H*, by C–H scission", "r²SCAN+rVV10": {"reaction_energy_eV": -2.42}, "notes_on_the_results": {"doubts": ["At 250 °C its product mostly falls back."]}}], "notes_on_the_results": {"doubts": ["In r²SCAN+rVV10 the sizes of the face's moments grow by 4 μB in all under the bound molecule, and the binding includes that change."]}}, "SiO₂": {"cell": "1.45 nm², 101 atoms before the gas, 1×1 k-points and 540 eV", "doubts": ["Some of these results are doubtful; see the notes after them."], "whole_molecule": {"held_by": "1 hydrogen bond between its N and the face's H", "shortest_distances_Å": {"its N to the face's H": 1.6}, "its_most_stretched_bond": "Hf–N, by 5%", "bader_charge_of_the_bound_molecule_e": 0.15, "binding_energy_eV": {"r²SCAN+rVV10": -1.3, "rev-vdW-DF2": -1.15, "optB88-vdW": -1.51, "HSE06-D3(BJ)": -1.37, "ωB97M-V": -1.32, "spread": "0.36 eV (28%)"}, "vibrations": "calculated", "desorption": {"log10_prefactor_per_second_at_250_C": 20.6, "log10_rate_constant_per_second": {"r²SCAN+rVV10": [6.2, 9.0, 10.9], "rev-vdW-DF2": [8.0, 10.4, 12.0], "optB88-vdW": [3.7, 6.9, 9.1], "HSE06-D3(BJ)": [5.4, 8.3, 10.3], "ωB97M-V": [6.0, 8.8, 10.7], "spread": [4.3, 3.5, 2.9]}}}, "fastest_reaction_by_r²SCAN+rVV10_at_250_C": {"equation": "O–H* + HfCp(NMe₂)₃ → O–Hf(C₅H₅)(NMe₂)₂* + HNMe₂", "sort": "exchange of its NMe₂ with the face's O–H", "lengths_at_its_top_Å": {"O–H, parting": 1.85, "H–N, forming": 1.02, "Hf–O, forming": 2.92}, "barrier_eV": "Its top lies below the bound state that is given.", "reaction_energy_with_the_by_product_in_the_gas_eV": {"r²SCAN+rVV10": -1.74, "rev-vdW-DF2": -1.66, "optB88-vdW": -1.95, "HSE06-D3(BJ)": -1.9, "ωB97M-V": -1.85, "spread": "0.29 eV (17%)"}, "desorption_barrier_of_the_by_product_eV": {"r²SCAN+rVV10": 0.58, "rev-vdW-DF2": 0.46, "optB88-vdW": 0.57, "HSE06-D3(BJ)": 0.44, "ωB97M-V": 0.62, "spread": "0.18 eV (31%)"}, "vibrations": "calculated"}, "log10_rate_of_the_fastest_reaction_per_site_per_second": {"r²SCAN+rVV10": [4.1, 4.1, 4.0], "rev-vdW-DF2": [4.1, 4.1, 4.0], "optB88-vdW": [4.1, 4.1, 4.0], "HSE06-D3(BJ)": [4.1, 4.1, 4.0], "ωB97M-V": [4.1, 4.1, 4.0], "spread": [0.0, 0.0, 0.0]}, "other_reactions": [{"equation": "O–H* + HfCp(NMe₂)₃ → O–Hf(NMe₂)₃* + CpH", "doubts": ["Some of these results are doubtful; see the notes after them."], "r²SCAN+rVV10": {"reaction_energy_with_the_by_product_in_the_gas_eV": -0.67}, "notes_on_the_results": {"doubts": ["Another proposed path, which might be lower, came to nothing in DFT."]}}], "notes_on_the_results": {"doubts": ["One of its paths starts from a minimum at about -1.8 eV in r²SCAN+rVV10, which lies below the bound molecule but wasn't counted as whole. A molecule that settles there is held more firmly, and may face higher barriers, than is given."]}}}, "comparison": {"about": "These are calculated steps on ideal slabs, and no forecast of whether or where a film grows, even where the methods agree. A rule that we built on such steps called 22 of 50 published cases of selective deposition rightly (44%), where always saying “no selectivity” gets 25. What follows comes from the same states as the rates above. The precursor's uptake is how often an empty site gains it for at least a second. Where the bound molecule stays that long, every collision is assumed to count, less any that a calculated saddle before that state turns back. Otherwise it's the collisions times the chance of its likeliest reaction that leaves its central atom there. It has a range where a product can fall back or carry that atom off, or where the whole molecule, if it ignored its neighbours, would fill most sites but leaves within a second, as the further step that uses that state up takes a second or no time. Where r²SCAN+rVV10 has a by-product leave within that second, its calculated exit is the further step, and gives no range.", "log10_of_the_precursor's_uptake_on_oxidised Ru_over_that_on_SiO₂": {"r²SCAN+rVV10": [0.0, 0.0, 0.0], "rev-vdW-DF2": [0.0, 0.0, 0.0], "optB88-vdW": [0.0, 0.0, 0.0], "spread": [0.0, 0.0, 0.0]}, "at_250_C": "By r²SCAN+rVV10, on oxidised Ru the precursor binds by 2.9 eV and stays, and is assumed to be taken up at every collision, which is an upper limit, as any barrier on its way in is left out. On SiO₂ the precursor is taken up by reacting (O–H* + HfCp(NMe₂)₃ → O–Hf(C₅H₅)(NMe₂)₂* + HNMe₂), at about 10^4 s⁻¹. Its calculated uptake is within tenfold on the two by all 3 methods. It's over 1 s⁻¹ on both by all 3 methods."}, "run_times": {"about": "Measured hours of all the calculations that this pair draws on, most of which other records share. A card is a GPU.", "programs": ["dft", "dft", "PET-MAD-S 1.6.0", "PET-OMat-S 1.0.0", "dft-python", "simple-dftd3 1.7"], "r²SCAN+rVV10": {"core_hours": 3751.96, "card_hours": 4.01}, "rev-vdW-DF2": {"core_hours": 146.06}, "optB88-vdW": {"core_hours": 169.53}, "HSE06-D3(BJ)": {"core_hours": 2.48, "card_hours": 0.08}, "ωB97M-V": {"core_hours": 16.42, "card_hours": 0.17}, "searches, and other runs": {"core_hours": 1219.66, "card_hours": 0.1}}}